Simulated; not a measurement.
{"formula": "HfTiCoIr", "space_group": "F-43m", "property": "orbital make-up of the electronic states", "method": {"name": "r²SCAN, with Löwdin's projections of the states", "program": "our DFT code", "known_error": "In our tests on 61 crystals, our DFT code and VASP agreed within 0.05 eV on a centre and 1 point on a share nine times in ten, but another choice of orbitals often changes a share by 10 to 60% of itself, and typically moves a centre by 0.1 eV, or by 0.3 for an early metal's d and 0.7 for a metal's p."}, "notes": ["Our DFT code projects the states on free atoms' orbitals, made orthogonal by Löwdin's method, and our own script averages over energy, so counts and shares are approximate.", "A shell's centre is the mean energy of the middle 80% of its filled states, over all its element's atoms, and its marks are the means around their 10% and 90% points. Its count includes its share of the bonds, so a formally empty shell has one too.", "Energies are from the Fermi level, and states are counted down to −12 eV, or −17 for Hf 5d and Ti 3d. A shell may have gaps between its marks, so its centre is a mean and needn't be a level. Weight in a distant band can pull a mark far out, and the centre too.", "Densities of states are of both spins, and are converged to about 5%, except beside narrow peaks and in dips. Those at the Fermi level are averaged over about 0.1 eV, so beside a steep edge they take in its tail.", "The rest of the states lies in shells that aren't named, such as most elements' outer s, or in no orbital, as between the atoms. Most metals' empty p shells aren't projected on, so their neighbours' counts and shares take in part of that weight.", "These states are calculated without spin–orbit coupling, which would split Hf 5d and Ir 5d.", "The remaining notes are on the crystal's structure and ground state.", "r²SCAN puts the magnetic metals Cr, Fe and Co too low in energy beside many of their compounds, so one that has been made can seem unstable, most of all where that element is among its competing phases.", "r²SCAN can give a metal moments that are too large, or that the real one lacks, and can choose the wrong order."], "structure": {"cell": {"a": 6.295}, "sites": [["Hf", "4a", 0, 0, 0], ["Ti", "4b", 0.5, 0.5, 0.5], ["Co", "4c", 0.25, 0.25, 0.25], ["Ir", "4d", 0.75, 0.75, 0.75]], "relaxed_in": "r²SCAN", "starting_structure": "a calculated one from the Alexandria database"}, "values": {"filled_shells": {"Hf 5d": {"electrons_per_atom": 3.2, "centre_eV": -3.28, "lower_mark_eV": -5.3, "upper_mark_eV": -0.9}, "Ti 3d": {"electrons_per_atom": 2.8, "centre_eV": -2.51, "lower_mark_eV": -4.9, "upper_mark_eV": -0.4}, "Co 3d": {"electrons_per_atom": 7.8, "centre_eV": -2.66, "lower_mark_eV": -4.4, "upper_mark_eV": -1.6}, "Ir 5d": {"electrons_per_atom": 7.9, "centre_eV": -3.96, "lower_mark_eV": -5.1, "upper_mark_eV": -2.4}}, "states_at_the_fermi_level_per_eV_per_atom": 0.57, "mean_states_per_eV_per_atom_in_ranges_from_the_fermi_level": {"−1.5 to 0 eV": 0.48, "−0.3 to 0 eV": 0.52, "0 to 0.3 eV": 0.49, "0 to 1.5 eV": 1.35}, "shares_at_the_fermi_level_percent": {"Ti 3d": 47, "Hf 5d": 19, "Ir 5d": 10, "Co 3d": 8, "the rest": 16}, "states_at_the_fermi_level_per_eV_per_atom_of_its_element": {"Hf 5d": 0.44, "Ti 3d": 1.07, "Co 3d": 0.18, "Ir 5d": 0.24}}, "ground_state": {"method": "r²SCAN", "program": "our DFT code", "energy_above_hull_meV_per_atom": 30, "magnetic_order": "ferromagnetic"}, "notes_on_the_results": {"notes": ["Within 1.5 eV of the Fermi level the density of states, per eV and atom and averaged over about 0.1 eV, is highest (2.41) at +1.05 eV. Within 1.5 eV of the Fermi level it is lowest (0.33) at −0.50 eV."]}, "run_times": {"this_property": ["Our DFT code, r²SCAN single point with density of states (4 atoms, 10×10×10 k-mesh, 18×18×18 k-mesh for the density of states, spin-polarised): 58 s on 4 vCPUs (AMD EPYC)."]}}